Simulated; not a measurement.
{"formula": "YInS3", "space_group": "P2_1/m", "property": "electric field gradients and quadrupole couplings", "method": {"name": "r²SCAN+rVV10", "program": "dft", "known_error": "In our tests on 74 crystals, 83 quadrupole couplings of various elements lay typically 10% from the measured ones, and within 25% four times in five, though small ones can be far off."}, "notes": ["The gradients are for atoms at rest. Vzz is the tensor's principal value of largest size. A coupling is the size of eQVzz/h, for the isotope's tabulated quadrupole moment Q (Stone, IAEA, INDC(NDS)-0833, 2021). A site's number counts its element's sites in the structure's order.", "Spin–orbit coupling is left out, which can move the gradients at and beside In. In our tests it moved some heavy elements' by next to nothing, and Bi's in Bi₂Se₃ by over half.", "The remaining notes are on the crystal's structure and ground state.", "The gap in r²SCAN+rVV10 is typically 20 to 30% too narrow, by our tests."], "values": {"sites": {"Y": {"Vzz_1e21_V_per_m2": 3.95, "asymmetry": 0.38}, "In": {"Vzz_1e21_V_per_m2": 11.6, "asymmetry": 0.7, "Vzz_axis": "at 87° to its shortest bond (to S)", "isotope": "115In", "quadrupole_coupling_size_MHz": 216, "highest_NQR_line_MHz": 34.6}, "S1": {"Vzz_1e21_V_per_m2": 4.54, "asymmetry": 0.08, "isotope": "33S", "quadrupole_coupling_size_MHz": 7.61, "highest_NQR_line_MHz": 3.81}, "S2": {"Vzz_1e21_V_per_m2": -7.09, "asymmetry": 0.79, "isotope": "33S", "quadrupole_coupling_size_MHz": 11.9, "highest_NQR_line_MHz": 6.54}, "S3": {"Vzz_1e21_V_per_m2": 10.6, "asymmetry": 0.19, "isotope": "33S", "quadrupole_coupling_size_MHz": 17.8, "highest_NQR_line_MHz": 8.96}}}, "structure": {"cell": {"a": 6.703, "b": 4.049, "c": 10.337, "beta": 103.45}, "sites": [["Y", "2e", 0.0178, 0.25, 0.334], ["In", "2e", 0.479, 0.25, 0.8231], ["S", "2e", 0.2149, 0.25, 0.5923], ["S", "2e", 0.6863, 0.25, 0.107], ["S", "2e", 0.8098, 0.25, 0.7706]], "relaxed_in": "r²SCAN+rVV10", "starting_structure": "a calculated one from the Alexandria database"}, "ground_state": {"method": "r²SCAN+rVV10", "program": "dft", "energy_above_hull_meV_per_atom": 81, "magnetic_order": "none"}, "notes_on_the_results": {"notes": ["By Löwdin's projections, In's p orbital along the axis of Vzz holds 0.48 electrons, and the two across it 0.51 each on average. These counts move charge from anions to cations, so they compare only between sites with like neighbours, and to about 0.03 electron. In our tests an imbalance of under 0.2 electron followed the gradient poorly."]}, "run_times": {"this_property": ["r²SCAN+rVV10 single point with electric field gradients (10 atoms, 144 k-points): 5 s on 16 vCPUs (AMD EPYC).", "r²SCAN+rVV10 single point (10 atoms, 144 k-points): 7 s on 16 vCPUs (AMD EPYC).", "Together these used 3.2 vCPU-minutes."]}}